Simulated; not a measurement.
{"step": "CH3NHCH2CH2N(CH3)CH3* → CH3N(CH3)CH2CH2NCH3* + H*", "face": "Ni₂Al₃(10-11)", "about": "Part of a network of reactions for the thermal atomic layer deposition of Ni2Al3 on itself. The slab was cut from the crystal at rev-vdW-DF2's lattice (a = 4.023, c = 4.895 Å), and is 8.5 Å thick, with its lowest 56% of atoms held and Al outermost. In rev-vdW-DF2 it had the lowest surface energy of 27 endings of 9 low-index faces that aren't polar, each in its smallest cell, at chemical potentials midway between those of the film's equilibria with its two neighbouring solids. In rev-vdW-DF2's tests of this slab with Cl, CO and an adatom, a finer k-mesh than the energies' moved an energy of adsorption by up to 0.01 eV (0.9%), a wider cell (where the site was the same) by 0.01 eV (0.9%), and more held layers by 0.04 eV (2.9%), where the percentages are of those energies' mean size.", "method": "Plane-wave PAW DFT in our DFT code. rev-vdW-DF2 made the structures and vibrations, from starts that learned potentials proposed, and r²SCAN+rVV10, optB88-vdW and RPBE are single points on those structures. optB88-vdW is close kin to rev-vdW-DF2, so their agreement shows little, and RPBE has no dispersion, so it binds large fragments too weakly. A star marks what is adsorbed. Each fragment is alone in its cell on a clean face, where a film that grows is crowded and rough. Energies are electronic, with no zero-point energy unless they say so. The slab is Al60Ni30, with its lowest 50 atoms held, in a cell of 1.21 nm² by 25 Å, with a dipole correction. Its k-mesh is 2×2 shifted for structures and 3×3 for energies, which are extrapolated from a Gaussian smearing of 0.2 eV. Each energy had a search for lower electronic states. rev-vdW-DF2's also tested for a magnet, and the other methods have spin only where it found one. Wavenumbers are with the slab held still, so by the reduced mass the stretch of a bond to one of its atoms is too low, by up to about half where that atom is much the lighter. Reactants and products are each at their lowest found, and apart, from runs that aren't among those timed here. Free molecules and solids were relaxed in rev-vdW-DF2 too, in cells and meshes of their own, and each method has one cutoff for them and the slab. Atoms count as bonded within 1.22 times the sum of their covalent radii plus 0.1 Å, and hollows of different stacking aren't told apart.", "search": "The learned potential PET-MAD began 18 scans and 40 guesses with the bonds half made, and refined the lowest, which it also tried at 24 other places. Another learned potential climbed from 32 copies of the lowest tops. DFT tried 3 of the lowest paths, and a lower one may exist. Moves between sites and conformers are taken to be faster than the step. One calculator jumped between all these structures, which is the likely cause of any warning on its trajectory's energy.", "known_errors": ["Against 15 barriers of small molecules on Ru, Rh, Ir and NiAl, derived from measurements (three are those of functionals that match molecular beams, one of them RPBE), the mean absolute error was 0.41 eV (46% of the mean size) in rev-vdW-DF2, 0.50 (55%) in r²SCAN+rVV10, 0.35 (39%) in optB88-vdW and 0.16 (18%) in RPBE. On average rev-vdW-DF2 put the 7 from the gas 0.56 eV (77%) too low, the 5 splittings on the surface 0.29 eV (31%) too low and the 3 recombinations 0.28 eV (22%) too high. In rev-vdW-DF2, 29 differences between them of over 0.2 eV (0.87 on average) were 58% off, and 86% had the right sign. So rev-vdW-DF2 missed our pass mark (0.2 eV and 25%, with differences under 50% off and 85% right in sign). RPBE met it. Trends between faces are barely tested. No measured case had a halogen, a precursor or a large ligand, or was on Mo or a silicide.", "A random 162 steps were searched again on PET-MAD alone, about three times as hard and from another seed. In rev-vdW-DF2 its top was over 0.1 eV lower (about 14% of a typical barrier) in 24, and that much higher in 11. Only 10 of the lower ones were converged saddles that lead to the products, and those were at most 0.5 eV lower.", "As a test of the program alone, VASP made r²SCAN+rVV10 single points on the same structures for 1099 steps of smaller fragments without spin. Its barriers differed from our DFT code's by a mean 0.004 eV (0.6% of their mean size), and by at most 0.03."], "outcome": "The top is a saddle that was converged on DFT's forces, with a negative curvature along its mode. DFT relaxations from its two sides gave the structures before and after it. Those could stop at 0.05 eV/Å, so either may be a shelf and no true minimum.", "top_above_the_reactants_eV": {"rev-vdW-DF2": 0.68, "r²SCAN+rVV10": 0.78, "optB88-vdW": 0.65, "RPBE": 0.76, "range": "0.13 eV, 18% of their mean size (0.13 eV without RPBE)"}, "top_above_the_free_molecule_eV": {"rev-vdW-DF2": -1.21, "r²SCAN+rVV10": -1.22, "optB88-vdW": -1.3, "RPBE": 0.26, "range": "1.56 eV, 156% of their mean size (0.09 eV without RPBE)", "signs": "differ, but only by RPBE's"}, "reaction_energy_eV": {"rev-vdW-DF2": -0.78, "r²SCAN+rVV10": -0.83, "optB88-vdW": -0.86, "RPBE": -0.7, "range": "0.16 eV, 20% of their mean size (0.08 eV without RPBE)", "signs": "agree"}, "rates": {"about": "By transition-state theory, at kT/h over the highest in free energy of the top and the two sides, with no tunnelling, diffusion or count of equivalent paths. Where two fragments meet, a constant is per site, and is to be multiplied by both coverages. The adsorbate's atoms vibrate harmonically on a rigid slab, with imaginary modes and those under 50 cm⁻¹ raised to that, which understates the entropy of what is loosely bound.", "°C": [200, 300, 400], "forward": {"rev-vdW-DF2_zero_point_change_to_the_top_eV": -0.23, "rev-vdW-DF2_prefactor_over_the_top_at_300_°C_per_s": "7.8e+12", "log10_rate_constant_per_s": {"rev-vdW-DF2": [8.0, 8.9, 9.6], "r²SCAN+rVV10": [6.9, 8.0, 8.8], "optB88-vdW": [8.4, 9.2, 9.8], "RPBE": [7.2, 8.2, 9.0], "range": [1.5, 1.2, 1.0], "range_without_RPBE": [1.5, 1.2, 1.0]}}, "backward": {"rev-vdW-DF2_zero_point_change_to_the_top_eV": -0.06, "rev-vdW-DF2_prefactor_over_the_top_at_300_°C_per_s": "1.1e+13", "log10_rate_constant_per_s": {"rev-vdW-DF2": [-2.0, 0.7, 2.6], "r²SCAN+rVV10": [-3.5, -0.6, 1.5], "optB88-vdW": [-2.5, 0.3, 2.2], "RPBE": [-2.0, 0.7, 2.6], "range": [1.5, 1.3, 1.1], "range_without_RPBE": [1.5, 1.3, 1.1]}}, "from_the_gas": {"about": "Of an ideal gas that is trapped at every collision, and then either leaves or takes this step, on 15 sites a nm².", "collisions_per_site_and_s_at_10_Pa": [8000.0, 7300.0, 6700.0], "log10_chance_per_collision": {"rev-vdW-DF2": [0.0, 0.0, 0.0], "r²SCAN+rVV10": [0.0, 0.0, 0.0], "optB88-vdW": [0.0, 0.0, 0.0], "RPBE": [-8.2, -7.9, -7.6], "range": [8.2, 7.9, 7.6], "range_without_RPBE": [0.0, 0.0, 0.0]}}}, "in_rev-vdW-DF2": {"apart": {"CH3NHCH2CH2N(CH3)CH3*": "N to 1 Al (×2)", "CH3N(CH3)CH2CH2NCH3*": "N to 2 Al; N to 1 Al", "H*": "H to 1 Al"}, "along_the_path": {"before": {"eV_against_the_top_on_the_structures_mesh": -0.72, "parting_N5–H6_Å": 1.04, "bonded": "N to 1 Al (×2)"}, "top": {"eV_against_the_top_on_the_structures_mesh": 0.0, "parting_N5–H6_Å": 1.49, "bonded": "N to 1 Al (×2); H to 1 Al"}, "after": {"eV_against_the_top_on_the_structures_mesh": -1.08, "parting_N5–H6_Å": 3.12, "bonded": "N to 1 Al (×2); H to 1 Al"}}, "at_the_top": {"bonds_to_the_slab_Å": {"N5–Al(s)": [1.96], "H6–Al(s)": [1.9], "N13–Al(s)": [2.27]}, "own_bonds_Å": {"C1–N5": 1.46, "N5–C7": 1.46, "C7–C10": 1.55, "C10–N13": 1.5, "N13–C14": 1.49, "N13–C18": 1.48}, "bader_charge_e": -1.01, "bader_charges_e": {"C1": 0.32, "N5": -1.2, "C7": 0.34, "C10": 0.27, "N13": -1.07, "C14": 0.27, "C18": 0.28}, "work_function_eV": {"clean": 3.87, "with_it": 2.93}, "largest_move_of_a_slab_atom_Å": 0.36, "wavenumbers_cm-1": "1338i 79 92 106 143 155 178 185 208 235 269 277 299 322 384 431 455 485 509 765 838 873 903 950 998 1001 1015 1026 1078 1087 1116 1130 1150 1168 1209 1259 1273 1310 1349 1386 1392 1403 1409 1421 1426 1427 1430 1436 1443 1449 2819 2882 2887 2898 2900 2905 2937 2941 2966 2986 2989 3022 3024", "structure_Å": "C1 0.00 0.00 3.00; H2 -0.13 -1.09 3.15; H3 0.18 0.48 3.98; H4 -0.95 0.40 2.60; N5 1.08 0.31 2.06; H6 0.80 1.73 1.73; C7 2.40 0.14 2.66; H8 2.47 0.73 3.60; H9 3.15 0.59 1.98; C10 2.78 -1.34 2.95; H11 2.75 -1.52 4.05; H12 2.04 -2.01 2.49; N13 4.13 -1.79 2.47; C14 4.36 -3.14 3.06; H15 3.57 -3.82 2.73; H16 4.36 -3.07 4.17; H17 5.33 -3.52 2.73; C18 5.18 -0.89 3.00; H19 5.10 0.11 2.56; H20 5.11 -0.83 4.10; H21 6.17 -1.30 2.72; Al(s) 0.90 -0.11 0.16; Al(s) 0.21 2.82 0.29; Al(s) 4.24 -2.09 0.22"}}, "notes": ["No barrier was sought between the gas and its adsorbed state."], "run_times": ["a search for a fragment's poses with the learned potential PET-MAD (111 atoms): 532 s on 16 vCPUs (AMD EPYC).", "a search for a step's saddles with the learned potential PET-MAD (111 atoms): 1,790 s on 16 vCPUs (Intel Xeon).", "rev-vdW-DF2 search for a saddle and its ends in our DFT code, with the learned potential PET-MAD choosing the steps (111 atoms): 1,723 s on 16 vCPUs (Intel Xeon).", "rev-vdW-DF2 relaxation of a slab in our DFT code (90 atoms): 31 s on 16 vCPUs (AMD EPYC).", "rev-vdW-DF2 single point on a slab in our DFT code, with a search for lower electronic states, 3 runs (90 to 111 atoms): 43 to 650 s each on 16 vCPUs (Intel Xeon).", "r²SCAN+rVV10 single point on a slab in our DFT code, with a search for lower electronic states, 2 runs (90 to 111 atoms): 135 to 172 s each on 16 vCPUs (AMD EPYC).", "optB88-vdW single point on a slab in our DFT code, with a search for lower electronic states, 2 runs (90 to 111 atoms): 32 to 71 s each on 16 vCPUs (AMD EPYC, Intel Xeon).", "RPBE single point on a slab in our DFT code, with a search for lower electronic states, 2 runs (90 to 111 atoms): 42 to 84 s each on 16 vCPUs (AMD EPYC, Intel Xeon).", "searches for saddles and their ends with a learned potential, and not DFT (111 atoms): 8 s on one shared H100.", "rev-vdW-DF2 force constants of an adsorbate by finite differences in our DFT code, 4 runs (111 atoms): 430 to 935 s each on 16 vCPUs (AMD EPYC, Intel Xeon)."]}